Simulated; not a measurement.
{"formula": "V3Te4", "space_group": "C2/m", "property": "barrier to an atom's migration", "of": {"atom": "Te", "mechanism": "vacancy", "path": "the easiest"}, "method": {"name": "r²SCAN in a supercell, on paths from nudged elastic bands in the learned potential PET-OMat", "program": "The DFT code, with UPET 0.3.1 and ASE 3.30 for the paths"}, "notes": ["The barrier is the least energy, above the lowest form of one isolated vacancy, at which the hops that were found join into an endless path. The energy to make the vacancy, its binding to other defects, and zero-point motion are left out.", "The supercell has 56 atoms and repeats every 10.6 Å, with the crystal's lattice held. The vacancy is neutral, since the crystal is a metal.", "The potential's own figures and the size corrections come from structures that the learned potential PET-OMat relaxed and DFT didn't. The potential was trained on PBE.", "Each energy has its own size correction, for the strain between the defect and its periodic copies, which the potential finds in a cell of 280 atoms.", "PET-OMat takes no spins as input, and learned mostly from parallel ones.", "An element's sites are numbered in the order in which the structure lists them.", "The search follows a limited number of forms and hops, and can miss a lower path.", "Fixed settings of the search for hops, unless a run says otherwise: BFGS relaxes the defect's forms to 0.015 eV/Å or for 150 steps, whichever comes first. Each hop is first relaxed halfway along, in up to 5 of the roomiest ways past the atoms in between. Only hops that may bear on a barrier, and a few more, get a band, by one of those ways. Another way gets one only if its middle lies below that band's top, so a lower way can be missed. A band starts with 5 to 9 images between its ends, and has springs of 1 eV/Å² and the improved tangent. FIRE moves it to 0.3 eV/Å or for 25 steps, and then, with its top image climbing and looser limits for the others, to 0.04 eV/Å or for 80 steps. A band that passes a resting place is split there. A top image that hasn't settled is then moved on its own, by BFGS. A hop is given up if its ends relax to other places, if over 0.12 eV/Å is left on its top image, or if an atom jumps over 2.2 Å between images. In a larger cell BFGS relaxes each form and saddle to 0.01 eV/Å or for 110 steps, with a saddle kept from moving along its band. Any band still running 120 minutes into the search is stopped, and so is any relaxation at 180 minutes.", "Fixed settings of DFT's correction of a hop: it takes up to 10 quasi-Newton steps, which start from the potential's force constants and move no atom over 0.2 Å. They end once the next is predicted to change the energy by under 0.02 eV, or 0.06 after the last that is allowed, and that change is added. A saddle whose first forces reach 0.15 eV/Å (rms) is also tested by a step off it, if any step is left.", "The values leave out spin–orbit coupling.", "The remaining notes are on the crystal's structure and ground state.", "r²SCAN can give a metal moments that are too large, or that the real one lacks, and can choose the wrong order.", "r²SCAN's large moments on V made several metals' volumes over 5% too large in our tests."], "caution": "The crystal's structure or ground state is in some doubt; see the notes after the results.", "values": {"barrier_eV": 1.22, "path_crosses_the_crystal": "along b", "hops_calculated_in_DFT": [{"between": "Te1 and Te1", "length_Å": 4.0, "direction": "along b", "saddle_above_the_lowest_form_eV": 1.22}], "energy_above_the_lowest_form_eV": {"Te1": 0.0, "Te2": 0.05}, "neighbours_of_the_moving_atom": {"at_the_limiting_saddle": "3 V at 2.61 to 2.88 Å, 2 more V at 3.19 Å and 3 Te at 3.37 to 3.76 Å", "nearest_other_atom_there": "Te at 3.96 Å", "nearest_V_there_had_they_not_moved": "2.24 to 3.06 Å", "nearest_V_when_it_is_on_its_lattice_site": "4 at 2.74 to 2.77 Å"}, "size_correction_in_the_barrier_eV": -0.03, "by_the_learned_potential_alone": {"barrier_eV": 0.93, "energies_along_the_limiting_hop_without_size_correction_eV": [0.0, 0.11, 0.65, 0.96, 0.88, 0.96, 0.65, 0.09, 0.0], "limiting_hop_bows_by_Å": 0.5}}, "structure": {"cell": {"a": 14.035, "b": 3.998, "c": 6.931, "beta": 118.02}, "sites": [["V", "2a", 0, 0, 0], ["V", "4i", 0.2571, 0, 0.2873], ["Te", "4i", 0.1134, 0, 0.4518], ["Te", "4i", 0.3647, 0, 0.0253]], "relaxed_in": "r²SCAN", "starting_structure": "a measured one from the Crystallography Open Database"}, "ground_state": {"method": "r²SCAN", "program": "dft", "energy_above_hull_meV_per_atom": 0, "magnetic_order": "ferromagnetic", "kind_of_order_is_decided_in_this_method": false}, "notes_on_the_results": {"notes": ["As the potential relaxes it, without DFT, the vacancy is lowest at Te1. It is 0.06 eV higher at Te2.", "In the potential, and before any correction for the cell's size, the limiting hop has a resting place on the way, 0.08 eV below the saddle.", "The supercell's net moment is 58.0 μB with the vacancy at rest, and 58.0 at the saddle. Each was started from one pattern of spins, and other states of the spins or orbitals, which weren't searched, could shift the barrier.", "On the potential's vacancy and saddle, r²SCAN found forces of 0.12 eV/Å (rms). Relaxing them in r²SCAN moved atoms by up to 0.31 Å. That took 2 steps for the vacancy and 2 steps for the saddle.", "Of 15 candidate hops, the potential has a finished band for 10. With no correction for the cell's size, it has the limiting hop's top at 0.96 eV. The lowest hops that this calculation left to the potential are one from Te1 to Te2, of 4.00 Å, with its top at 1.36 eV; one from Te1 to Te2, of 3.88 Å in the ac plane, at 1.36 eV; one from Te1 to Te2, of 3.90 Å, at 1.61 eV. Those with no finished band include one from Te1 to Te2, of 5.57 Å, whose roughly relaxed middle lies at 3.25 eV.", "Joining hops into one network in all three directions takes 1.75 eV, by a calculation that rests partly on structures which only the potential relaxed.", "In the supercell the potential has 0.96 eV for the saddle that limits its own easiest path, and on the same structures, with no atom moved, a second potential, MACE-MPA-0, has 1.15 eV.", "The remaining notes are on the crystal's structure and ground state.", "Its volume ends 10% larger and its cell's b ends 8% longer than in the measured structure from which it began, which is beyond the usual error.", "Learned potentials relaxed some other structures of this formula and put them higher, and DFT didn't calculate them, so one may still be lower.", "The magnetic order is undecided, since the lowest states are too close to rank with confidence."]}, "run_times": {"this_property": ["The learned potential PET-OMat, relaxations and nudged elastic bands for a vacancy's hops, then single points of the smaller cell in MACE-MPA-0 (55 atoms, at least 10 paths, minima and saddles relaxed again with 279 atoms): 2.6 min on 16 vCPUs (Intel Xeon).", "The learned potential PET-OMat, finite-difference Hessian to precondition DFT's steps, 3 runs (55 atoms): 33 to 34 s each on 4 vCPUs (AMD EPYC), summing to 1.7 min.", "r²SCAN single point, 8 runs (55 atoms, 45 k-points, spin-polarised): 3.1 to 5.2 min each on 16 vCPUs (AMD EPYC), summing to 30 min.", "Together these used 8.9 vCPU-hours."]}}